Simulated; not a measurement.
{"formula": "Sr2CuO2Cl", "space_group": "R-3m", "property": "band gap", "method": {"name": "HSE06, without phonons or spin–orbit coupling, but for the values that name the coupling", "program": "dft"}, "notes": ["HSE06's band edges were sought on its k-mesh, at points where the ground state's bands lie at or near their edges, and where its own levels pointed to a narrower gap. So a place that symmetry doesn't fix is usually taken from those bands, and is only rough.", "Coordinates of k are in the reciprocal axes of the conventional cell."], "structure": {"cell": {"a": 4.012, "c": 27.456}, "sites": [["Sr", "6c", 0, 0, 0.2441], ["Cu", "3a", 0, 0, 0], ["O", "6c", 0, 0, 0.0653], ["Cl", "3b", 0, 0, 0.5]], "relaxed_in": "r²SCAN", "starting_structure": "a measured one from the Crystallography Open Database"}, "values": {"band_gap_eV": 4.19, "gap_type": "indirect", "valence_top_at": "near k = (0.3, 0.3, 0)", "conduction_bottom_at": "Γ", "least_direct_gap_eV": 4.28, "least_direct_gap_at": "zone-boundary point k = (0.5, 0, 0.5)", "band_gap_with_spin_orbit_eV": 4.18}, "ground_state": {"method": "r²SCAN", "program": "dft", "energy_above_hull_meV_per_atom": 0, "band_gap_eV": 2.86, "magnetic_order": "none"}, "notes_on_the_results": {"notes": ["The gap with spin–orbit coupling is HSE06's, less the 0.01 eV that the coupling takes from the gap in r²SCAN on this structure.", "The remaining notes are on the crystal's structure and ground state.", "The crystal's relaxation began in space group P3_121 with 18 atoms in the primitive cell, and ended within 0.03 Å of the higher symmetry of space group R-3m."], "on_the_method": {"known_error": "In our tests on crystals other than halides to which it gave 4 to 6 eV, HSE06 missed 14 measured band gaps by 0.4 eV on average, nearly always too narrow, and 28 edges of absorption by as much, either way."}}, "run_times": {"this_property": ["HSE06 single point with band energies (6 atoms, 100 k-points, bands at 2 k-points): 11 s on 16 vCPUs (AMD EPYC).", "r²SCAN+SOC single point with band energies (6 atoms, 100 k-points, with a search for the band edges over many further k-points): 10 s on 16 vCPUs (AMD EPYC).", "Together these used 5.6 vCPU-minutes.", "Of these, the runs added for a study of the band edges with spin–orbit coupling (methods run: r²SCAN+SOC) used 2.7 vCPU-minutes.", "A calculation may also rest on runs that weren't added for it."]}}